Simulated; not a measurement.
{"formula": "PbTe", "space_group": "I4/mmm", "property": "a calculation that gave no result", "of": {"calculation": "an absorption spectrum with spin–orbit coupling", "settings": {"gap": "HSE06", "wavelength": 589, "thickness": 500}}, "method": {"name": "an absorption spectrum with spin–orbit coupling, for the crystal as relaxed in r²SCAN+rVV10", "program": "dft"}, "notes": ["The remaining notes are on the crystal's structure and ground state.", "The ground state's two gaps alone don't show whether spin–orbit coupling has inverted the bands.", "Without spin–orbit coupling, the gap in r²SCAN+rVV10 of a compound of Pb, Bi or Po can be far wider than the real one, as it is in PbTe and Bi₂Te₃.", "With spin–orbit coupling a gap in r²SCAN+rVV10 is usually too narrow, unless the bands are inverted, so it needn't be nearer the real one than the gap without."], "structure": {"cell": {"a": 4.616, "c": 13.652}, "sites": [["Pb", "4e", 0, 0, 0.1415], ["Te", "4e", 0, 0, 0.3598]], "relaxed_in": "r²SCAN+rVV10", "starting_structure": "a calculated one from the Alexandria database"}, "ground_state": {"method": "r²SCAN+rVV10", "program": "dft", "energy_above_hull_meV_per_atom": 105, "magnetic_order": "none"}, "notes_on_the_results": {"notes": ["With spin–orbit coupling r²SCAN's bands have no gap, against 0.22 eV without it, and a metal's spectrum with the coupling hasn't been set up here.", "The remaining notes are on the crystal's structure and ground state.", "The crystal lies 105 meV per atom above another structure of this formula, a measured one (COD 9011358) in space group Fm-3m."]}, "run_times": {"this_calculation": ["r²SCAN single point, 2 runs (4 atoms): 5 s (75 k-points) and 7 s (256 k-points) on 4 vCPUs (AMD EPYC).", "r²SCAN single point with band energies, 4 runs (4 atoms, 147 k-points): from 6 s (bands at 17 k-points) to 9 s (bands at 88 k-points) on 4 vCPUs (AMD EPYC), summing to 30 s.", "r²SCAN+SOC single point with band energies (4 atoms, 100 k-points, with a search for the band edges over many further k-points): 2.5 min on 16 vCPUs (AMD EPYC).", "Together these used 42 vCPU-minutes."]}}